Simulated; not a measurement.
{"formula": "Mg2Zr", "space_group": "C2/m", "property": "relaxed structure and formation energy", "method": {"name": "r²SCAN", "program": "dft", "known_error": "On alloys and other crystals with few anions or none in our tests, it missed measured formation enthalpies by 0.05 eV per atom and volumes by 1.5% on average. Its competing phases and elements may have used any of our builds. Put on one zero, their energies agreed within 0.13 meV per atom in nine of ten, but about one magnetic run in fifty ended in another state."}, "notes": ["A learned potential took the relaxation's first steps, and DFT finished it. No distortion of lower symmetry was looked for, except any that an order of spins or orbitals brings, so the crystal may be unstable against one.", "The hull is built from a list of measured and predicted phases of these elements, in the same method. Most of those were relaxed by a learned potential and then loosely by DFT, which in a few left the potential's cell as it was.", "In our tests the cohesive energies of 22 transition metals missed by 0.4 eV per atom on average, and a compound carries its elements' errors in proportion.", "The states at the Fermi level are averaged over about 0.1 eV.", "A label such as Mg1 counts that element's sites, in the structure's order.", "The formation energy is relative to hcp Mg and ω-Zr (lower in r²SCAN than its usual form)."], "structure": {"cell": {"a": 10.817, "b": 3.267, "c": 8.035, "beta": 108.89}, "sites": [["Mg", "4i", 0.0149, 0, 0.2855], ["Mg", "4i", 0.316, 0, 0.3844], ["Zr", "4i", 0.3504, 0, 0.9533]], "relaxed_in": "r²SCAN", "before_relaxation": {"source": "a calculated one from the Alexandria database", "space_group": "C2/m", "cell": {"a": 11.021, "b": 3.24, "c": 7.936, "beta": 107.53}, "sites": [["Mg", "4i", 0.0203, 0, 0.293], ["Mg", "4i", 0.312, 0, 0.3747], ["Zr", "4i", 0.3532, 0, 0.9585]]}}, "values": {"formation_energy_eV_per_atom": 0.009, "energy_above_hull_meV_per_atom": 25, "cohesive_energy_eV_per_atom": 3.03, "band_gap_eV": 0.0, "states_at_fermi_level_per_eV_per_atom": 0.65, "unenhanced_sommerfeld_coefficient_mJ_per_K2_per_mol_of_atoms": 1.53, "density_g_per_cm3": 3.46, "volume_Å3_per_atom": 22.39, "magnetic_order": "none", "dimensions_of_bonding": 3, "is_polar": false, "nearest_neighbours_Å": {"Zr–Zr": 3.0, "Mg–Mg": 3.01}, "neighbours": {"Mg1": "8 Mg at 3.01 to 3.56 Å and 4 Zr (2 at 3.14 and 2 at 3.21 Å)", "Mg2": "9 Mg at 3.01 to 3.27 Å and 3 Zr (2 at 3.18 and 1 at 3.60 Å)", "Zr": "5 Zr (2 at 3.00, 1 at 3.08 and 2 at 3.27 Å) and 7 Mg (6 at 3.14 to 3.21 and 1 at 3.60 Å)"}, "lowest_mixture_of_other_formulas": [{"formula": "MgZr", "space_group": "P4/nmm", "share_of_atoms": 0.667, "formation_energy_eV_per_atom": -0.023, "structure_is_from": "OQMD"}, {"formula": "Mg", "share_of_atoms": 0.333}], "energy_above_that_mixture_meV_per_atom": 25}, "notes_on_the_results": {"notes": ["Another structure of this formula, one built by analogy with a form of ZrBe₂, in space group P6/mmm, lies 85 meV per atom above the crystal.", "No lower state came from starting with parallel or opposed spins."]}, "run_times": {"relaxation_and_ground_state": ["The learned potential PET-MAD, first guess at the structure, which DFT may not use (6 atoms): 20 s on 4 vCPUs (AMD EPYC).", "r²SCAN single point, 11 runs: from 4 s (6 atoms, 288 k-points, light settings) to 69 s (6 atoms, 288 k-points, spin-polarised, light settings) on 4 vCPUs, summing to 3.9 min.", "r²SCAN single point (12 atoms, 144 k-points, spin-polarised, light settings): 17 s on 16 vCPUs (AMD EPYC).", "r²SCAN relaxation, 2 runs (6 atoms, 288 k-points): 13 s (2 steps) and 23 s (8 steps) on 4 vCPUs (Intel Xeon 6975P-C).", "r²SCAN single point with band energies (6 atoms, 400 k-points, bands at 451 k-points): 17 s on 4 vCPUs (AMD EPYC 9R14).", "Together these used 25 vCPU-minutes."]}}